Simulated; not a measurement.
{"formula": "Ca5Sn3S11", "space_group": "P-1", "property": "Mössbauer parameters", "of": {"nucleus": "119Sn"}, "method": {"name": "r²SCAN+rVV10", "program": "dft", "known_error": "In our tests its isomer shifts missed 27 measured ones by 0.12 mm/s on average, and its splittings were typically a quarter off, and too large for tin(II)."}, "notes": ["The parameters are for atoms at rest. Velocities are for the γ ray of 23.87 keV. The splitting has the sign of eQVzz, for the excited level's tabulated quadrupole moment Q of −132 mb (Stone, IAEA, INDC(NDS)-0833, 2021). A site's number counts its element's sites in the structure's order.", "The isomer shift is against CaSnO₃ or SnO₂, from the density at the nucleus by a straight line that is fitted to the measured shifts of 27 sites. How well it ranks similar crystals hasn't been tested.", "Spin–orbit coupling is left out, which can move the gradients at and beside Sn. In our tests it moved some heavy elements' by next to nothing, and Bi's in Bi₂Se₃ by over half.", "Where the asymmetry is near 1, the signs and Vzz's axis say little.", "The remaining notes are on the crystal's structure and ground state.", "The gap in r²SCAN+rVV10 is typically 20 to 30% too narrow, by our tests."], "caution": "The crystal's structure or ground state is in some doubt; see the notes after the results.", "structure": {"cell": {"a": 8.588, "b": 8.55, "c": 13.541, "alpha": 83.1, "beta": 86.9, "gamma": 76.83}, "sites": [["Ca", "2i", 0.0702, 0.4911, 0.2402], ["Ca", "2i", 0.1363, 0.947, 0.7782], ["Ca", "2i", 0.3034, 0.2446, 0.9801], ["Ca", "2i", 0.3637, 0.184, 0.5361], ["Ca", "2i", 0.4349, 0.552, 0.7325], ["Sn", "2i", 0.15, 0.7086, 0.4665], ["Sn", "2i", 0.2287, 0.7068, 0.018], ["Sn", "2i", 0.3877, 0.998, 0.2577], ["S", "2i", 0.0168, 0.2133, 0.8925], ["S", "2i", 0.0745, 0.2336, 0.6367], ["S", "2i", 0.1274, 0.6866, 0.6413], ["S", "2i", 0.1779, 0.5888, 0.8729], ["S", "2i", 0.1647, 0.1446, 0.1695], ["S", "2i", 0.3032, 0.4677, 0.4044], ["S", "2i", 0.3551, 0.4667, 0.1171], ["S", "2i", 0.2932, 0.9274, 0.431], ["S", "2i", 0.3724, 0.9022, 0.9484], ["S", "2i", 0.4139, 0.2367, 0.7711], ["S", "2i", 0.4388, 0.8715, 0.6643]], "relaxed_in": "r²SCAN+rVV10", "starting_structure": "a calculated one from the Alexandria database"}, "values": {"sites": {"Sn1": {"isomer_shift_mm_per_s": 1.33, "quadrupole_splitting_mm_per_s": -1.04, "Vzz_1e21_V_per_m2": 11.1, "asymmetry": 0.93, "Vzz_axis": "towards a neighbouring S"}, "Sn2": {"isomer_shift_mm_per_s": 1.27, "quadrupole_splitting_mm_per_s": -0.65, "Vzz_1e21_V_per_m2": 6.92, "asymmetry": 0.94, "Vzz_axis": "at 73° to its shortest bond (to S)"}, "Sn3": {"isomer_shift_mm_per_s": 1.4, "quadrupole_splitting_mm_per_s": -1.62, "Vzz_1e21_V_per_m2": 17.4, "asymmetry": 0.88, "Vzz_axis": "at 83° to its shortest bond (to S)"}}, "mean_isomer_shift_mm_per_s": 1.33}, "ground_state": {"method": "r²SCAN+rVV10", "program": "dft", "energy_above_hull_meV_per_atom": 89, "magnetic_order": "none"}, "notes_on_the_results": {"notes": ["By Löwdin's projections, Sn1's valence shell holds 1.15 s and 1.98 p electrons, of which the p orbital along the axis of Vzz holds 0.63 electrons, and the two across it 0.67 each on average; Sn2's valence shell holds 1.13 s and 2.00 p electrons, of which the p orbital along the axis of Vzz holds 0.65 electrons, and the two across it 0.67 each on average; Sn3's valence shell holds 1.17 s and 1.98 p electrons, of which the p orbital along the axis of Vzz holds 0.61 electrons, and the two across it 0.68 each on average. These counts move charge from anions to cations, so they compare only between sites with like neighbours, and to about 0.03 electron. In our tests an imbalance of under 0.2 electron followed the gradient poorly. In a few test crystals an s electron was worth about +3.6 mm/s of shift, and a p electron −0.4.", "The remaining notes are on the crystal's structure and ground state.", "The crystal's relaxation moved far from the starting structure."]}, "run_times": {"this_property": ["r²SCAN+rVV10 single point with electric field gradients (38 atoms, 48 k-points): 39 s on 16 vCPUs (Intel Xeon).", "r²SCAN+rVV10 single point (38 atoms, 48 k-points): 44 s on 16 vCPUs (AMD EPYC).", "Together these used 22 vCPU-minutes."]}}